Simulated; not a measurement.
{"formula": "MnAl2Ge", "space_group": "Cmcm", "property": "plasma frequency and Fermi velocity", "method": {"name": "r²SCAN", "program": "The DFT code and BoltzTraP2 26.3.1", "known_error": "In our tests on 28 metals, its plasma frequencies missed the measured ones by 13% in the median and were mostly too high, most of all in the magnets Fe and FeSn, at 1.7 and 2.6 times the measured."}, "notes": ["BoltzTraP2 interpolated the bands from 400 irreducible k-points. The sums over the Fermi surface are at 300 K, without spin–orbit coupling. The plasma frequency is Drude's, unscreened. All electrons are taken to have one mean free path λ, which isn't calculated. Correlations that make electrons heavier are left out.", "These are the figures of the magnetic order that is given, and can change much with that order.", "The remaining notes are on the crystal's structure and ground state.", "r²SCAN can give a metal moments that are too large, or that the real one lacks, and can choose the wrong order."], "values": {"plasma_frequency_eV": 2.44, "rms_fermi_velocity_1e5_m_per_s": 5.0, "resistivity_times_mean_free_path_1e-16_ohm_m2": 42.4, "lowest_plasma_frequency_eV": 1.88, "highest_plasma_frequency_eV": 2.86, "resistivity_times_mean_free_path_along_best_axis_1e-16_ohm_m2": 30.6, "resistivity_times_mean_free_path_along_worst_axis_1e-16_ohm_m2": 67.4}, "structure": {"cell": {"a": 3.82, "b": 7.846, "c": 7.956}, "sites": [["Mn", "4c", 0, 0.1894, 0.25], ["Al", "8f", 0, 0.1591, 0.5745], ["Ge", "4c", 0, 0.4997, 0.25]], "relaxed_in": "r²SCAN", "starting_structure": "a calculated one from the Alexandria database"}, "ground_state": {"method": "r²SCAN", "program": "dft", "energy_above_hull_meV_per_atom": 103, "magnetic_order": "antiferromagnetic"}, "notes_on_the_results": {"notes": ["The plasma frequency is 2.86 eV along b, 2.47 along a and 1.88 along c, with a root mean square of 2.44. On their own k-mesh, these sums have 0.14 states per eV and atom at the Fermi level.", "The resistivity times λ is 30.6 × 10⁻¹⁶ Ω m² along b, 42.8 along a and 67.4 along c, with a harmonic mean of 42.4."]}, "run_times": {"this_property": ["r²SCAN single point with band energies, 5 runs (16 atoms, 400 k-points, spin-polarised): from 21 s (bands at 63 k-points) to 44 s (bands at 160 k-points) on 16 vCPUs (AMD EPYC), summing to 2.8 min.", "BoltzTraP2, band interpolation and Boltzmann transport, 3 runs (16 atoms, 12 bands): from 3 s (63 irreducible k-points) to 4 s (400 irreducible k-points) on 4 vCPUs (Intel Xeon), summing to 10 s.", "Together these used 45 vCPU-minutes."]}}